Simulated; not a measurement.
{"formula": "Cs2KHfOF5", "space_group": "I4mm", "property": "orbital make-up of the electronic states", "method": {"name": "r²SCAN, with Löwdin's projections of the states", "program": "our DFT code", "known_error": "In our tests on 61 crystals, our DFT code and VASP agreed within 0.05 eV on a centre and 1 point on a share nine times in ten, but another choice of orbitals often changes a share by 10 to 60% of itself, and typically moves a centre by 0.1 eV, or by 0.3 for an early metal's d and 0.7 for a metal's p."}, "notes": ["Our DFT code projects the states on free atoms' orbitals, made orthogonal by Löwdin's method, and our own script averages over energy, so counts and shares are approximate.", "A shell's centre is the mean energy of the middle 80% of its filled states, over all its element's atoms, and its marks are the means around their 10% and 90% points. Its count includes its share of the bonds, so a formally empty shell has one too.", "What a shell has below the lowest energy that is counted, as in the 2s bands of N, O and F, is left out, so its count can be short.", "Energies are from the valence-band top, and states are counted down to −12 eV, or −17 for Cs 5p and K 3p. A shell may have gaps between its marks, so its centre is a mean and needn't be a level. Weight in a distant band can pull a mark far out, and the centre too.", "The shares of the highest filled and the lowest empty state are means over any states that are degenerate with them. Those within 0.3 eV can differ, since a flatter band nearby can outweigh that state.", "The empty d shell of Cs isn't projected on, so the other atoms' shares take in part of that weight.", "These states are calculated without spin–orbit coupling, which would split Cs 5p and Hf 5d.", "The remaining notes are on the crystal's structure and ground state.", "The gap of a halide in r²SCAN is typically 25 to 35% too narrow, by our tests."], "caution": "Some of these results are doubtful; see the notes after them.", "values": {"filled_shells": {"Cs 5p": {"electrons_per_atom": 5.9, "centre_eV": -6.56, "lower_mark_eV": -6.8, "upper_mark_eV": -5.8}, "K 3p": {"electrons_per_atom": 6.0, "centre_eV": -11.18, "lower_mark_eV": -11.3, "upper_mark_eV": -11.1}, "Hf 5d": {"electrons_per_atom": 1.7, "centre_eV": -3.08, "lower_mark_eV": -5.3, "upper_mark_eV": -0.1}, "O 2p": {"electrons_per_atom": 5.0, "centre_eV": -0.22, "lower_mark_eV": -0.9, "upper_mark_eV": 0.0}, "F 2p": {"electrons_per_atom": 5.7, "centre_eV": -3.33, "lower_mark_eV": -4.5, "upper_mark_eV": -2.3}}, "shares_within_0.3_eV_of_the_valence_band_top_percent": {"O 2p": 80, "Hf 5d": 8, "F 2p": 7, "the rest": 5}, "shares_within_0.3_eV_of_the_conduction_band_bottom_percent": {"Hf 5d": 2, "F 2p": 1, "the rest": 97}, "shares_of_the_highest_filled_state_percent": {"O 2p": 81, "Hf 5d": 10, "F 2p": 6, "the rest": 4}, "shares_of_the_lowest_empty_state_percent": {"Hf 5d": 1, "the rest": 98}}, "structure": {"cell": {"a": 6.53, "c": 9.342}, "sites": [["Cs", "4b", 0, 0.5, 0], ["K", "2a", 0, 0, 0.2427], ["Hf", "2a", 0, 0, 0.7622], ["O", "2a", 0, 0, 0.9621], ["F", "2a", 0, 0, 0.527], ["F", "8c", 0.2205, 0.2205, 0.7379]], "relaxed_in": "r²SCAN", "starting_structure": "a calculated one from the Alexandria database"}, "ground_state": {"method": "r²SCAN", "program": "our DFT code", "energy_above_hull_meV_per_atom": 4, "magnetic_order": "none"}, "notes_on_the_results": {"notes": ["The highest energy at which Cs 5p holds most of the states is −6.23 eV, and the next band begins 1.45 eV above that. The highest energy at which K 3p holds most of the states is −11.03 eV, and the next band begins 1.15 eV above that.", "The rest of the states lies in shells that aren't named, such as most elements' outer s, or in no orbital, as between the atoms. At the conduction-band bottom it is so large that the named shells are a poor description. Most metals' empty p shells aren't projected on, so their neighbours' counts and shares take in part of that weight."]}, "run_times": {"this_property": ["Our DFT code, r²SCAN single point with density of states (10 atoms, 6×6×6 k-mesh, 12×12×12 k-mesh for the density of states): 34 s on 16 vCPUs (Intel Xeon)."]}}